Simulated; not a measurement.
{"formula": "KSrReH9", "space_group": "Pnma", "property": "electric field gradients and quadrupole couplings", "method": {"name": "r²SCAN", "program": "dft", "known_error": "In our tests on 74 crystals, 83 quadrupole couplings of various elements lay typically 10% from the measured ones, and within 25% four times in five, though small ones can be far off."}, "notes": ["The gradients are for atoms at rest. Vzz is the tensor's principal value of largest size. A coupling is the size of eQVzz/h, for the isotope's tabulated quadrupole moment Q (Stone, IAEA, INDC(NDS)-0833, 2021). A site's number counts its element's sites in the structure's order. The gradients are calculated with harder PAW data than usual, which can change the gradients at elements other than Re by about a tenth.", "Spin–orbit coupling is left out, which can move the gradients at and beside Re. In our tests it moved some heavy elements' by next to nothing, and Bi's in Bi₂Se₃ by over half.", "Our tests had no ²H."], "caution": "Some of these results are doubtful; see the notes after them.", "structure": {"cell": {"a": 9.462, "b": 5.206, "c": 10.513}, "sites": [["K", "4c", 0.036, 0.25, 0.16], ["Sr", "4c", 0.127, 0.25, 0.573], ["Re", "4c", 0.2656, 0.25, 0.8672], ["H", "4c", 0.0915, 0.25, 0.842], ["H", "4c", 0.3625, 0.25, 0.0181], ["H", "4c", 0.3567, 0.25, 0.7283], ["H", "8d", 0.101, 0.5117, 0.3709], ["H", "8d", 0.1875, 0.0328, 0.9679], ["H", "8d", 0.215, -0.0021, 0.7754]], "relaxed_in": "r²SCAN", "starting_structure": "a guess, made by putting other elements into another crystal's structure, and relaxing or resizing it with learned potentials"}, "values": {"sites": {"K": {"Vzz_1e21_V_per_m2": -0.86, "asymmetry": 0.46, "isotope": "39K", "quadrupole_coupling_size_MHz": 1.26, "highest_NQR_line_MHz": 0.651}, "Sr": {"Vzz_1e21_V_per_m2": -3.62, "asymmetry": 0.26, "isotope": "87Sr", "quadrupole_coupling_size_MHz": 26.7, "highest_NQR_line_MHz": 4.42}, "Re": {"Vzz_1e21_V_per_m2": 4.9, "asymmetry": 0.83, "Vzz_axis": "at 22° to the line to its nearest atom, an H", "isotope": "187Re", "quadrupole_coupling_size_MHz": 230, "highest_NQR_line_MHz": 62.5}, "H1": {"Vzz_1e21_V_per_m2": 1.26, "asymmetry": 0.05, "isotope": "2H", "quadrupole_coupling_size_MHz": 0.087, "highest_NQR_line_MHz": 0.066}, "H2": {"Vzz_1e21_V_per_m2": 0.38, "asymmetry": 0.4, "isotope": "2H", "quadrupole_coupling_size_MHz": 0.026, "highest_NQR_line_MHz": 0.023}, "H3": {"Vzz_1e21_V_per_m2": 1.15, "asymmetry": 0.04, "isotope": "2H", "quadrupole_coupling_size_MHz": 0.079, "highest_NQR_line_MHz": 0.06}, "H4": {"Vzz_1e21_V_per_m2": 0.71, "asymmetry": 0.07, "isotope": "2H", "quadrupole_coupling_size_MHz": 0.049, "highest_NQR_line_MHz": 0.038}, "H5": {"Vzz_1e21_V_per_m2": 1.1, "asymmetry": 0.13, "isotope": "2H", "quadrupole_coupling_size_MHz": 0.076, "highest_NQR_line_MHz": 0.059}, "H6": {"Vzz_1e21_V_per_m2": 1.1, "asymmetry": 0.04, "isotope": "2H", "quadrupole_coupling_size_MHz": 0.076, "highest_NQR_line_MHz": 0.058}}}, "ground_state": {"method": "r²SCAN", "program": "dft", "energy_above_hull_meV_per_atom": 59, "magnetic_order": "none"}, "notes_on_the_results": {"notes": ["By Löwdin's projections, Re's d orbitals hold 6.06 electrons, and dxy + dx²−y² − (dxz + dyz)/2 − dz² is +0.08, with z along the axis of Vzz. These counts move charge from anions to cations, so they compare only between sites with like neighbours, and to about 0.03 electron. A positive imbalance makes Vzz more positive, but uneven p orbitals, which aren't counted, often outweigh it.", "At K, Sr, H1, H2, H3, H4, H5 and H6, a coarser mesh of k-points may change the gradient by up to a quarter, or by 0.04 × 10²¹ V/m² where it is small.", "Where the asymmetry is near 1, Vzz's sign and axis say little.", "The remaining notes are on the crystal's structure and ground state.", "The ground state's Fermi level lies about 0.6 eV above a gap of about 4.5 eV, with 4 electrons between them for every 48 atoms."]}, "run_times": {"this_property": ["r²SCAN single point with electric field gradients, 2 runs (48 atoms, 800 eV cutoff): 30 s (192 k-points) and 46 s (108 k-points) on 16 vCPUs.", "r²SCAN single point (48 atoms, 168 k-points): 44 s on 16 vCPUs (Intel Xeon).", "Together these used 32 vCPU-minutes."]}}